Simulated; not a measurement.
{"formula": "Ba2B6O9(OH)4", "space_group": "P2_1", "property": "relaxed structure and ground state", "method": {"name": "PBEsol", "program": "dft", "in_general": "The crystal is relaxed with density functional theory in a plane-wave PAW code, using PBEsol, a GGA functional, with spin. DFT starts from a learned potential's guess (PET-MAD or PET-OMat) where that lies near the starting structure, and from the starting structure too where the guess goes far. A few collinear magnetic orders are tried wherever a moment survives, and the relaxation keeps the starting symmetry unless such an order lowers it. All this is at 0 K, for perfectly ordered crystals, without zero-point energy, spin–orbit coupling, a Hubbard U or long-range dispersion forces."}, "values": {"volume_Å3_per_atom": 9.77, "density_g_per_cm3": 3.75, "formation_energy_eV_per_atom": -2.355, "band_gap_eV": 5.45, "least_direct_gap_eV": 5.45, "magnetic_order": "none"}, "structure": {"cell": {"a": 6.785, "b": 8.696, "c": 8.43, "beta": 100.85}, "sites": [["Ba", "2a", 0.1928, 0, 0.2846], ["Ba", "2a", 0.2465, 0.1415, 0.7649], ["H", "2a", 0.1958, 0.8033, 0.6128], ["H", "2a", 0.3291, 0.5511, 0.7375], ["H", "2a", 0.3742, 0.8376, 0.0072], ["H", "2a", 0.4367, 0.2691, 0.2059], ["B", "2a", 0.073, 0.3529, 0.0551], ["B", "2a", 0.0913, 0.3627, 0.3643], ["B", "2a", 0.1409, 0.6336, 0.0549], ["B", "2a", 0.3536, 0.5693, 0.4073], ["B", "2a", 0.3707, 0.4642, 0.9632], ["B", "2a", 0.4563, 0.2925, 0.453], ["O", "2a", 0.0076, 0.5145, 0.0327], ["O", "2a", 0.0369, 0.2906, 0.2047], ["O", "2a", 0.0608, 0.7737, 0.0845], ["O", "2a", 0.09, 0.8747, 0.5628], ["O", "2a", 0.1584, 0.5267, 0.358], ["O", "2a", 0.2472, 0.2696, 0.4669], ["O", "2a", 0.2692, 0.4672, 0.7916], ["O", "2a", 0.2846, 0.3366, 0.0395], ["O", "2a", 0.3381, 0.6153, 0.0431], ["O", "2a", 0.4081, 0.7233, 0.4062], ["O", "2a", 0.4117, 0.9471, 0.0168], ["O", "2a", 0.4895, 0.7197, 0.6917], ["O", "2a", 0.4975, 0.9612, 0.5476]], "relaxed_in": "PBEsol", "starting_structure": "a measured one from the Crystallography Open Database", "before_relaxation": {"space_group": "P2_1", "cell": {"a": 6.828, "b": 8.706, "c": 8.441, "beta": 100.61}, "sites": [["Ba", "2a", 0.1963, 0, 0.2814], ["Ba", "2a", 0.2455, 0.1389, 0.7632], ["H", "2a", 0.159, 0.8218, 0.624], ["H", "2a", 0.297, 0.5288, 0.727], ["H", "2a", 0.3889, 0.854, 0.0228], ["H", "2a", 0.462, 0.2608, 0.221], ["B", "2a", 0.0717, 0.3537, 0.0576], ["B", "2a", 0.0959, 0.362, 0.3684], ["B", "2a", 0.1409, 0.6327, 0.0528], ["B", "2a", 0.3545, 0.5709, 0.4089], ["B", "2a", 0.3665, 0.4606, 0.962], ["B", "2a", 0.4591, 0.2935, 0.4518], ["O", "2a", 0.0081, 0.5165, 0.034], ["O", "2a", 0.0356, 0.294, 0.2084], ["O", "2a", 0.0648, 0.7745, 0.0808], ["O", "2a", 0.0788, 0.8725, 0.5539], ["O", "2a", 0.1614, 0.5272, 0.3617], ["O", "2a", 0.2514, 0.2695, 0.4657], ["O", "2a", 0.2666, 0.463, 0.7915], ["O", "2a", 0.2794, 0.3351, 0.0388], ["O", "2a", 0.3353, 0.6125, 0.0419], ["O", "2a", 0.4078, 0.7248, 0.4072], ["O", "2a", 0.4179, 0.9449, 0.0167], ["O", "2a", 0.4869, 0.7213, 0.6898], ["O", "2a", 0.4963, 0.963, 0.5476]]}}, "measured": ["Measured at an unlisted temperature: a = 6.828 Å, b = 8.706 Å, c = 8.441 Å and β = 100.61° (Wang et al., Inorganic Chemistry, 2012; COD 4328246). The relaxed volume is 0.9% smaller. In the measured cell, the relaxed fractional coordinates put every atom but H within 0.10 Å of its measured place, and every H within 0.33 Å. A measured place of H is often rough, above all where it was found with X-rays, which hardly see H and put it too near the atom that it is bonded to."], "notes_on_the_results": {"notes": ["Relaxed Ba₂B₆O₉(OH)₄: space group P2_1, 50 atoms in the primitive cell, 9.77 Å³ per atom, 3.75 g/cm³", "Neighbours: Ba1 has 10 O at 2.64 to 3.09 Å [1 more O at 3.70 Å]. Ba2 has 11 O at 2.75 to 3.14 Å [1 more O at 3.64 Å]. H1 has 1 O at 0.98 Å, and faces 1 O at 2.11 Å (O–H···O 158°). H2 and H3 have 1 O at 0.99 Å, and face 1 O at 1.91 to 1.98 Å (O–H···O 164 to 166°). H4 has 1 O at 1.01 Å, and faces 1 O at 1.68 Å (O–H···O 172°). B1, B2, B5 and B6 have 4 O at 1.44 to 1.51 Å. B3 and B4 have 3 O at 1.36 to 1.39 Å. O1, O3, O6 and O10 have 2 B at 1.36 to 1.51 Å (118 to 122° apart) and 2 Ba at 2.64 to 3.06 Å. O2, O5, O8 and O9 have 2 B at 1.36 to 1.51 Å (111 to 126° apart) and 1 Ba at 2.77 to 2.98 Å. O4, O7 and O11 have 1 H at 0.98 to 0.99 Å, 1 B at 1.46 to 1.48 Å and 2 Ba at 2.78 to 3.09 Å. O12 has 1 H at 1.01 Å, 1 B at 1.48 Å and 1 Ba at 2.86 Å. O13 has 2 B at 1.38 and 1.50 Å (122° apart) and 2 Ba at 2.75 and 3.14 Å. The shortest Ba–B distance is 3.27 Å.", "DFT ends in this structure both from the starting structure and from a learned potential's guess.", "Formation energy: −2.355 eV per atom, from bcc Ba (space group Im-3m), H₂ molecules, α-rhombohedral B (space group R-3m) and O₂ molecules.", "Magnetism: no moments survive from a start with parallel spins.", "Band gap (PBEsol): 5.45 eV, direct, at Γ."]}, "run_times": {"this_calculation": ["The learned potential PET-MAD, first guess at the structure, which DFT may not use (50 atoms): 26 s on 4 vCPUs (AMD EPYC).", "PBEsol single point, 3 runs (50 atoms): from 13 s to 49 s (both of those: 24 k-points, spin-polarised) on 16 vCPUs, summing to 82 s.", "PBEsol relaxation, 2 runs (50 atoms, 8 steps): 14 s (24 k-points) and 16 s (12 k-points) on 16 vCPUs (AMD EPYC).", "PBEsol single point with band energies (50 atoms, 24 k-points, bands at 70 k-points): 57 s on 16 vCPUs (AMD EPYC).", "PBEsol single point with band energies (50 atoms, 24 k-points, bands at 5 k-points): 83 s on 4 vCPUs (Intel Xeon).", "Together these used 52 vCPU-minutes."]}}